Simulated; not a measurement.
{"formula": "CaZr2F10", "space_group": "C2/c", "property": "band gap", "method": {"name": "HSE06, without phonons or spin–orbit coupling, but for the values that name the coupling", "program": "dft"}, "structure": {"cell": {"a": 5.582, "b": 15.822, "c": 8.809, "beta": 106.37}, "sites": [["Ca", "4e", 0, 0.0709, 0.25], ["Zr", "8f", 0.1821, 0.3508, 0.0742], ["F", "4e", 0, 0.3245, 0.25], ["F", "4e", 0, 0.8101, 0.25], ["F", "8f", 0.1206, 0.2167, 0.0673], ["F", "8f", 0.1529, 0.3654, 0.5786], ["F", "8f", 0.1883, 0.0656, 0.0546], ["F", "8f", 0.2389, 0.4551, 0.2064]], "relaxed_in": "r²SCAN", "starting_structure": "a guess, made by putting other elements into another crystal's structure, and relaxing or resizing it with learned potentials"}, "values": {"band_gap_eV": 8.2, "gap_type": "direct", "valence_top_at": "Γ", "conduction_bottom_at": "Γ", "least_direct_gap_eV": 8.2, "band_gap_with_spin_orbit_eV": 8.19}, "ground_state": {"method": "r²SCAN", "program": "dft", "energy_above_hull_meV_per_atom": 36, "band_gap_eV": 6.67, "magnetic_order": "none"}, "notes_on_the_results": {"notes": ["The gap with spin–orbit coupling is HSE06's, less the 0.01 eV that the coupling takes from the gap in r²SCAN on this structure."], "on_the_method": {"known_error": "In our tests on 19 halides to which it gave over 6 eV, HSE06 was 2 eV narrower than the measured gap on average."}}, "run_times": {"this_property": ["HSE06 single point with band energies (26 atoms, 20 k-points, bands at 4 k-points): 28 s on 16 vCPUs (AMD EPYC).", "r²SCAN+SOC single point with band energies (26 atoms, 24 k-points, with a search for the band edges over many further k-points): 26 s on 16 vCPUs (AMD EPYC).", "Together these used 14 vCPU-minutes.", "Of these, the runs added for a study of the band edges with spin–orbit coupling (methods run: r²SCAN+SOC) used 6.9 vCPU-minutes.", "A calculation may also rest on runs that weren't added for it."]}}